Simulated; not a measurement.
{"formula": "NaCa2OsO6", "space_group": "P2_1/c", "property": "orbital make-up of the electronic states", "method": {"name": "r²SCAN, with Löwdin's projections of the states", "program": "our DFT code", "known_error": "In our tests on 61 crystals, our DFT code and VASP agreed within 0.05 eV on a centre and 1 point on a share nine times in ten, but another choice of orbitals often changes a share by 10 to 60% of itself, and typically moves a centre by 0.1 eV, or by 0.3 for an early metal's d and 0.7 for a metal's p."}, "notes": ["Our DFT code projects the states on free atoms' orbitals, made orthogonal by Löwdin's method, and our own script averages over energy, so counts and shares are approximate.", "A shell's centre is the mean energy of the middle 80% of its filled states, over all its element's atoms, and its marks are the means around their 10% and 90% points. Its count includes its share of the bonds, so a formally empty shell has one too.", "What a shell has below the lowest energy that is counted, as in the 2s bands of N, O and F, is left out, so its count can be short.", "Energies are from the Fermi level, and states are counted down to −12 eV. A shell may have gaps between its marks, so its centre is a mean and needn't be a level. Weight in a distant band can pull a mark far out, and the centre too.", "Densities of states are of both spins, and are converged to about 5%, except beside narrow peaks and in dips. Those at the Fermi level are averaged over about 0.1 eV, so beside a steep edge they take in its tail.", "The rest of the states lies in shells that aren't named, such as most elements' outer s, or in no orbital, as between the atoms. Most metals' empty p shells aren't projected on, so their neighbours' counts and shares take in part of that weight.", "The empty d shell of Ca is projected on for the shares, and not for the counts.", "The d shell of Ca is wide enough to take in part of the neighbours' states, so its weight at the Fermi level can be too high.", "These states are calculated without spin–orbit coupling, which would split Os 5d.", "The remaining notes are on the crystal's structure and ground state.", "Without a U, r²SCAN can turn an insulating oxide or halide with moments into a metal.", "The magnetic orders were compared without spin–orbit coupling, which is strong on Os, and can change which is lowest.", "r²SCAN can give a metal moments that are too large, or that the real one lacks, and can choose the wrong order."], "caution": "The crystal's structure or ground state is in some doubt; see the notes after the results.", "values": {"filled_shells": {"Os 5d": {"electrons_per_atom": 4.8, "centre_eV": -6.57, "lower_mark_eV": -7.1, "upper_mark_eV": -2.9}, "O 2p": {"electrons_per_atom": 5.0, "centre_eV": -3.57, "lower_mark_eV": -6.7, "upper_mark_eV": -2.0}}, "states_at_the_fermi_level_per_eV_per_atom": 0.16, "mean_states_per_eV_per_atom_in_ranges_from_the_fermi_level": {"−1.5 to 0 eV": 0.067, "−0.3 to 0 eV": 0.27, "0 to 0.3 eV": 0.43, "0 to 1.5 eV": 0.33}, "shares_at_the_fermi_level_percent": {"O 2p": 48, "Os 5d": 45, "Ca 3d": 3, "the rest": 4}, "states_at_the_fermi_level_per_eV_per_atom_of_its_element": {"Ca 3d": 0.026, "Os 5d": 0.7, "O 2p": 0.12}}, "structure": {"cell": {"a": 5.445, "b": 5.789, "c": 9.437, "beta": 123.55}, "sites": [["Na", "2a", 0, 0, 0], ["Ca", "4e", 0.2196, 0.0708, 0.7396], ["Os", "2d", 0.5, 0, 0.5], ["O", "4e", 0.1639, 0.1708, 0.4507], ["O", "4e", 0.2772, 0.7309, 0.4306], ["O", "4e", 0.3925, 0.052, 0.2741]], "relaxed_in": "r²SCAN", "starting_structure": "a calculated one from the Alexandria database"}, "ground_state": {"method": "r²SCAN", "program": "our DFT code", "energy_above_hull_meV_per_atom": 0, "magnetic_order": "ferromagnetic", "kind_of_order_is_decided_in_this_method": false}, "notes_on_the_results": {"notes": ["Within 1.5 eV of the Fermi level the density of states, per eV and atom and averaged over about 0.1 eV, is highest (0.77) at +0.45 eV. It stays above half of that from +0.12 to +0.68 eV. Unaveraged, it is under 0.002, as in a gap or a very light band, from about −1.63 to −0.48 eV.", "The remaining notes are on the crystal's structure and ground state.", "The magnetic order is undecided, since the lowest states are too close to rank with confidence."]}, "run_times": {"this_property": ["Our DFT code, r²SCAN single point with density of states, 2 runs (20 atoms, 210 k-points, 1,296-point k-mesh for the density of states, spin-polarised): 3.1 to 3.9 min each on 16 vCPUs (Intel Xeon).", "Of these, the runs added for the analysis of the shells (methods run: r²SCAN) used 62 vCPU-minutes.", "Of these, the runs added for the analysis of the Fermi level (methods run: r²SCAN) used 50 vCPU-minutes.", "A calculation may also rest on runs that weren't added for it."]}}